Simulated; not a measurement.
{"formula": "BaSn2O2(OH)2", "space_group": "P2_1/m", "property": "Seebeck coefficient against doping and temperature", "of": {"carriers": "electrons"}, "method": {"name": "Boltzmann equation at a constant relaxation time, on HSE06's bands with spin–orbit coupling, as our own script fitted them to its levels and r²SCAN's", "program": "The DFT code and BoltzTraP2 26.3.1", "known_error": "In our only tests with gaps over 1 eV in r²SCAN, on three oxides and TiCoSb, whose gaps reach 2.2 eV, it fell short of all 14 measured coefficients, typically by a third."}, "notes": ["BoltzTraP2 interpolated the bands from 368 k-points that symmetry leaves distinct, and misses further points near the edges by about 1 meV.", "Each mass is that of one parabolic band with as many electrons and the same conductivity or Seebeck coefficient.", "The values without an axis are for grains of all orientations side by side. In so low a symmetry the axes are the conductivity's principal ones, which are found anew at each doping and temperature.", "While one sign of carrier conducts, the coefficient depends on how the relaxation time changes with energy, and not on its length. The second set of values has scattering in proportion to the density of states, which in doped crystals missed measurements by more, nearly always falling short, and sometimes had the wrong sign.", "The highest power factor is sought among the dopings of 10¹⁷ to 10²¹ per cm³ that give the coefficient the carriers' own sign, and leave the Fermi level within 0.5 eV of the gap.", "Doping only moves the Fermi level in the static crystal's bands, which is crude at 10²¹ per cm³. Phonon drag and polarons are left out, and whether the crystal can be so doped or so heated isn't calculated.", "The remaining notes are on the crystal's structure and ground state.", "The gap in r²SCAN+rVV10 is typically 20 to 30% too narrow, by our tests."], "structure": {"cell": {"a": 7.181, "b": 5.731, "c": 7.514, "beta": 108.46}, "sites": [["Ba", "2e", 0.191, 0.25, 0.4351], ["Sn", "2e", 0.0873, 0.25, 0.8927], ["Sn", "2e", 0.6475, 0.25, 0.1425], ["O", "2e", 0.5289, 0.25, 0.3593], ["O", "2e", 0.7942, 0.25, 0.7081], ["O", "4f", 0.1466, 0.5013, 0.7247], ["H", "2e", 0.6348, 0.25, 0.4805], ["H", "2e", 0.7042, 0.25, 0.7808]], "relaxed_in": "r²SCAN+rVV10", "starting_structure": "a measured one from the Crystallography Open Database"}, "values": {"net_doping_per_cm3": [1e+18, 1e+19, 1e+20, 1e+21], "seebeck_coefficient_microvolt_per_K": {"300 K": [-522, -326, -146, -47], "600 K": [-619, -421, -231, -88], "900 K": [-679, -481, -287, -122]}, "seebeck_coefficient_with_scattering_by_density_of_states_microvolt_per_K": {"300 K": [-469, -275, -104, -13], "600 K": [-558, -361, -173, -38], "900 K": [-612, -415, -222, -70]}, "seebeck_coefficient_by_axis_microvolt_per_K": {"best conducting": {"300 K": [-526, -330, -150, -49], "600 K": [-626, -428, -238, -95], "900 K": [-688, -490, -297, -131]}, "second": {"300 K": [-519, -323, -141, -51], "600 K": [-614, -416, -226, -96], "900 K": [-678, -480, -287, -130]}, "third": {"300 K": [-519, -322, -143, -33], "600 K": [-610, -412, -221, -57], "900 K": [-656, -458, -263, -80]}}, "conductivity_over_relaxation_time_1e18_per_ohm_m_s": {"300 K": [0.037, 0.37, 3.7, 32], "600 K": [0.036, 0.36, 3.5, 31], "900 K": [0.033, 0.33, 3.3, 29]}, "conductivity_over_relaxation_time_by_axis_1e18_per_ohm_m_s": {"best conducting": {"300 K": [0.053, 0.53, 5.3, 51], "600 K": [0.053, 0.53, 5.3, 50], "900 K": [0.051, 0.51, 5.1, 49]}, "second": {"300 K": [0.034, 0.34, 3.3, 25], "600 K": [0.031, 0.31, 3.0, 26], "900 K": [0.028, 0.28, 2.8, 25]}, "third": {"300 K": [0.026, 0.25, 2.5, 20], "600 K": [0.023, 0.23, 2.3, 17], "900 K": [0.02, 0.2, 2.0, 15]}}, "fermi_level_above_the_conduction_band_bottom_eV": {"300 K": [-0.09, -0.03, 0.05, 0.25], "600 K": [-0.24, -0.12, 0.01, 0.24], "900 K": [-0.41, -0.23, -0.04, 0.22]}, "conductivity_mass_in_electron_masses": {"300 K": [0.75, 0.76, 0.77, 0.88], "600 K": [0.79, 0.79, 0.8, 0.91], "900 K": [0.84, 0.84, 0.86, 0.96]}, "seebeck_mass_in_electron_masses": {"300 K": [1.2, 1.3, 1.3, 1.6], "600 K": [1.3, 1.3, 1.3, 1.6], "900 K": [1.4, 1.4, 1.4, 1.5]}, "highest_power_factor_over_relaxation_time_1e10_W_per_m_K2_s": {"300 K": 7.9, "600 K": 25, "900 K": 44}, "doping_at_that_power_factor_per_cm3": {"300 K": 1e+20, "600 K": 6e+20, "900 K": 8e+20}, "seebeck_coefficient_at_that_power_factor_microvolt_per_K": {"300 K": -126, "600 K": -110, "900 K": -134}, "gap_of_these_bands_eV": 2.65}, "ground_state": {"method": "r²SCAN+rVV10", "program": "dft", "energy_above_hull_meV_per_atom": 30, "magnetic_order": "none"}, "notes_on_the_results": {"notes": ["The bands are r²SCAN's, corrected by a fit to HSE06's own levels at 38 k-points. Near the edges the fit misses a point that is left out of it by about 1 meV, on average.", "The bands have a gap of 2.65 eV, against a gap of 2.23 eV in r²SCAN with spin–orbit coupling.", "Within 0.3 eV of their bottom, the conduction bands have minima at a point near k = (0, 0.38, 0.5) (2 valleys) and at Γ (one valley, 0.28 eV higher). Here k is in the reciprocal axes of the conventional cell. Valleys with a barrier of under 15 meV between them count as one.", "The remaining notes are on the crystal's structure and ground state.", "The crystal's relaxation began in space group P2_1 with 18 atoms in the primitive cell, and ended within 0.03 Å of the higher symmetry of space group P2_1/m."]}, "run_times": {"this_property": ["r²SCAN single point (18 atoms, 36 k-points): 29 s on 4 vCPUs (AMD EPYC).", "r²SCAN single point (18 atoms, 150 k-points): 12 s on 16 vCPUs (AMD EPYC).", "r²SCAN single point with band energies, 2 runs (18 atoms, 36 k-points): 11 s (bands at 47 k-points) and 18 s (bands at 93 k-points) on 16 vCPUs (AMD EPYC).", "r²SCAN single point with band energies (18 atoms, 36 k-points, bands at 27 k-points): 45 s on 4 vCPUs (AMD EPYC).", "r²SCAN+SOC single point with band energies, 8 runs (18 atoms, 36 k-points): from 18 s (bands at 8 k-points) to 84 s (bands at 101 k-points) on 16 vCPUs, summing to 5.9 min.", "Gaussian-process model of a hybrid's correction to the bands, 3 runs: 1 s each on 4 vCPUs, summing to 3 s.", "HSE06+SOC single point with band energies, 2 runs (18 atoms, 18 k-points, light settings): 3.4 min (bands at 12 k-points) and 3.7 min (bands at 18 k-points) on 16 vCPUs.", "BoltzTraP2, band interpolation and Boltzmann transport (18 atoms, 7 bands, 368 irreducible k-points): 4 s on 4 vCPUs (Intel Xeon).", "BoltzTraP2, band interpolation and search for valleys (18 atoms, 7 bands, 368 irreducible k-points): 3 s on 4 vCPUs (Intel Xeon).", "Together these used 3.7 vCPU-hours."]}}